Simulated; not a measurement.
{"formula": "Zr4FeN2", "space_group": "Cmcm", "property": "magnetic moments under pressure", "method": {"name": "r²SCAN, from cells of slightly less and more volume with the shape and atoms relaxed, at 0 K", "program": "dft", "known_error": "In our tests of r²SCAN on three strongly magnetic metals, the net moment's fall with pressure was within 12% of the measured one in two of them, but three times too small in YFe₂, and in 29 crystals whose d ln m/d ln V was 1 or more, another meta-GGA found no magnetic order in half, and typically differed by a factor of two in the rest."}, "notes": ["The remaining notes are on the crystal's structure and ground state.", "r²SCAN can give a metal moments that are too large, or that the real one lacks, and can choose the wrong order."], "structure": {"cell": {"a": 3.3, "b": 11.034, "c": 11.639}, "sites": [["Zr", "4a", 0, 0, 0], ["Zr", "4c", 0, 0.4321, 0.25], ["Zr", "8f", 0, 0.2691, 0.6113], ["Fe", "4c", 0, 0.1088, 0.25], ["N", "8f", 0, 0.3668, 0.0582]], "relaxed_in": "r²SCAN", "starting_structure": "a calculated one from the Alexandria database"}, "values": {"log_moment_slope_with_log_volume": 3.0, "hydrostatic_bulk_modulus_GPa": 173}, "ground_state": {"method": "r²SCAN", "program": "dft", "energy_above_hull_meV_per_atom": 46, "magnetic_order": "antiferromagnetic"}, "notes_on_the_results": {"notes": ["With 2% less and more volume (steps of 0.02 in ln V), and the shape and atoms relaxed, in the same magnetic order, the pressure changes by +3.61 and −3.32 GPa, which is a bulk modulus of 173 GPa. Each 1% of volume changes a by 0.35%, b by 0.31% and c by 0.33%.", "The integral of the spin density's size, which is 0.42 μB per atom, changes by −6.16% when squeezed and by +5.83% when stretched, so d ln m/d ln V is 3.00."]}, "run_times": {"this_property": ["r²SCAN relaxation in a fixed cell, 6 runs (28 atoms, 198 k-points, spin-polarised): from 1.7 min (3 steps) to 5.6 min (4 steps) on 16 vCPUs (AMD EPYC), summing to 16 min."]}}